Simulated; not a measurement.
{"series": "The ions of MoCpₙMe, in the gas", "what_changes": "the number of Cp ligands, n", "about": "These values are gathered from the members' own records, and the series may have further members that aren't given here. A pair of members is compared in the methods that have both. The methods disagree on it if two put it in opposite orders, each by more than any stated margin, and it's otherwise too close to tell if one is within that margin. Signs are counted likewise. A percentage is null where the mean size is within the margin. Agreement between methods doesn't show that they're right.", "quantities": [{"quantity": "the vertical ionisation energy, in eV", "methods_and_checks": ["Single points in PySCF, in a triple-zeta basis with diffuse functions (quadruple zeta for CCSD(T)), on ωB97X-D3(BJ) structures, with a shared spin–orbit shift and, unless the value is vertical, zero-point energy. A member may never have been made. The check that follows covers only the members that are marked as within it. On 24 measured vertical ionisation energies of transition metals' compounds (d⁰ and d¹⁰ halides and oxides, metallocenes and two carbonyls), ωB97M-V is off by a mean of 0.22 eV (2.3%), which passes the limit of 5% that was set beforehand, as do its trends."], "members": [{"member": "MoMe", "ωB97M-V": 7.18, "PBE0-D3(BJ)": 7.38, "r²SCAN-D4": 7.58, "B2GP-PLYP-D3(BJ)": 7.28, "CCSD(T)": 7.38}, {"member": "MoCpMe", "ωB97M-V": 6.39, "PBE0-D3(BJ)": 6.27, "r²SCAN-D4": 6.27, "B2GP-PLYP-D3(BJ)": 6.39, "CCSD(T)": 6.44}, {"member": "MoCp2Me", "ωB97M-V": 5.95, "PBE0-D3(BJ)": 5.84, "r²SCAN-D4": 5.86, "B2GP-PLYP-D3(BJ)": 5.95}], "agreement": {"margin": 0.05, "all methods": {"on_each_member's_sign": {"agree": 3, "disagree": 0}, "on_each_pair's_order": {"agree": 3, "disagree": 0}}, "PBE0-D3(BJ) against ωB97M-V": {"on_each_member's_sign": {"agree": 3, "disagree": 0}, "on_each_pair's_order": {"agree": 3, "disagree": 0}, "mean_difference": -0.01, "mean_absolute_difference_as_percent_of_the_mean_size": 2.2, "mean_absolute_difference_in_changes_between_members_as_percent_of_their_mean_size": 26.0}, "r²SCAN-D4 against ωB97M-V": {"on_each_member's_sign": {"agree": 3, "disagree": 0}, "on_each_pair's_order": {"agree": 3, "disagree": 0}, "mean_difference": 0.0633, "mean_absolute_difference_as_percent_of_the_mean_size": 3.1, "mean_absolute_difference_in_changes_between_members_as_percent_of_their_mean_size": 42.3}, "B2GP-PLYP-D3(BJ) against ωB97M-V": {"on_each_member's_sign": {"agree": 3, "disagree": 0}, "on_each_pair's_order": {"agree": 3, "disagree": 0}, "mean_difference": 0.0333, "mean_absolute_difference_as_percent_of_the_mean_size": 0.5, "mean_absolute_difference_in_changes_between_members_as_percent_of_their_mean_size": 8.1}, "CCSD(T) against ωB97M-V": {"on_each_member's_sign": {"agree": 2, "disagree": 0}, "on_each_pair's_order": {"agree": 1, "disagree": 0}, "mean_difference": 0.125, "mean_absolute_difference_as_percent_of_the_mean_size": 1.8, "mean_absolute_difference_in_changes_between_members_as_percent_of_their_mean_size": 19.0}}}, {"quantity": "the adiabatic ionisation energy, in eV", "methods_and_checks": ["Single points in PySCF, in a triple-zeta basis with diffuse functions (quadruple zeta for CCSD(T)), on ωB97X-D3(BJ) structures, with a shared spin–orbit shift and, unless the value is vertical, zero-point energy. A member may never have been made. Each ion has the lowest form that any start reached. Other isomers weren't searched for, and may lie lower. The check that follows covers only the members that are marked as within it. On 23 measured adiabatic ionisation energies of transition metals' compounds (small oxides, carbonyls, Cp compounds and three monofluorides), ωB97M-V is off by a mean of 0.22 eV (2.9%), which passes the limit of 5% that was set beforehand, as do its trends."], "members": [{"member": "MoMe", "ωB97M-V": 7.16, "PBE0-D3(BJ)": 7.35, "r²SCAN-D4": 7.55, "B2GP-PLYP-D3(BJ)": 7.25, "CCSD(T)": 7.36}, {"member": "MoCpMe", "ωB97M-V": 6.16, "PBE0-D3(BJ)": 6.06, "r²SCAN-D4": 6.05, "B2GP-PLYP-D3(BJ)": 6.18, "CCSD(T)": 6.24}, {"member": "MoCp2Me", "note": "The methods disagree on the spin of MoCp2Me⁺: the singlet is lower in B2GP-PLYP-D3(BJ), by up to 0.06 eV. The relaxed MoCp2Me⁺ is taken as the triplet in every method.", "ωB97M-V": 5.86, "PBE0-D3(BJ)": 5.76, "r²SCAN-D4": 5.76, "B2GP-PLYP-D3(BJ)": 5.86}], "agreement": {"margin": 0.05, "all methods": {"on_each_member's_sign": {"agree": 3, "disagree": 0}, "on_each_pair's_order": {"agree": 3, "disagree": 0}}, "PBE0-D3(BJ) against ωB97M-V": {"on_each_member's_sign": {"agree": 3, "disagree": 0}, "on_each_pair's_order": {"agree": 3, "disagree": 0}, "mean_difference": -0.00333, "mean_absolute_difference_as_percent_of_the_mean_size": 2.0, "mean_absolute_difference_in_changes_between_members_as_percent_of_their_mean_size": 22.3}, "r²SCAN-D4 against ωB97M-V": {"on_each_member's_sign": {"agree": 3, "disagree": 0}, "on_each_pair's_order": {"agree": 3, "disagree": 0}, "mean_difference": 0.06, "mean_absolute_difference_as_percent_of_the_mean_size": 3.1, "mean_absolute_difference_in_changes_between_members_as_percent_of_their_mean_size": 38.5}, "B2GP-PLYP-D3(BJ) against ωB97M-V": {"on_each_member's_sign": {"agree": 3, "disagree": 0}, "on_each_pair's_order": {"agree": 3, "disagree": 0}, "mean_difference": 0.0367, "mean_absolute_difference_as_percent_of_the_mean_size": 0.6, "mean_absolute_difference_in_changes_between_members_as_percent_of_their_mean_size": 6.9}, "CCSD(T) against ωB97M-V": {"on_each_member's_sign": {"agree": 2, "disagree": 0}, "on_each_pair's_order": {"agree": 1, "disagree": 0}, "mean_difference": 0.14, "mean_absolute_difference_as_percent_of_the_mean_size": 2.1, "mean_absolute_difference_in_changes_between_members_as_percent_of_their_mean_size": 12.0}}}, {"quantity": "the adiabatic electron affinity, in eV", "methods_and_checks": ["Single points in PySCF, in a triple-zeta basis with diffuse functions (quadruple zeta for CCSD(T)), on ωB97X-D3(BJ) structures, with a shared spin–orbit shift and, unless the value is vertical, zero-point energy. A member may never have been made. Each ion has the lowest form that any start reached. Other isomers weren't searched for, and may lie lower. The check that follows covers only the members that are marked as within it. On 36 measured adiabatic electron affinities of transition metals' compounds (mostly oxides and carbonyls, with only two halides), ωB97M-V is off by a mean of 0.20 eV (9.8%), which passes the limit of 12% that was set beforehand, as do its trends."], "members": [{"member": "MoMe", "note": "In the reference determinant of B2GP-PLYP-D3(BJ), MoMe⁻ is a mixture of spins (⟨S²⟩ is 6.60, against 6.00 for a pure quintet), which makes B2GP-PLYP-D3(BJ) less sure.", "ωB97M-V": 0.58, "B2GP-PLYP-D3(BJ)": 0.45, "CCSD(T)": 0.63}, {"member": "MoCpMe"}, {"member": "MoCp2Me", "ωB97M-V": 0.65, "PBE0-D3(BJ)": 0.66, "r²SCAN-D4": 0.69, "B2GP-PLYP-D3(BJ)": 0.88}]}, {"quantity": "the peak of the total cross section for ionisation by electrons, in Å²", "methods_and_checks": ["The binary-encounter-Bethe (BEB) model, on PySCF's Hartree–Fock orbitals with its threshold moved to DFT's ionisation energy, or on G₀W₀'s levels from ωB97X-D3(BJ). Both have core potentials beyond Ne. On 1 measured peak cross section of a transition metal's compound, BEB on Hartree–Fock's levels is off by 0.30 Å² (2.0%), but that is too few to judge."], "members": [{"member": "MoMe", "BEB on Hartree–Fock's levels": 9.44, "BEB on G₀W₀'s levels": 11.0}, {"member": "MoCpMe", "BEB on Hartree–Fock's levels": 19.9, "BEB on G₀W₀'s levels": 23.2}, {"member": "MoCp2Me", "BEB on Hartree–Fock's levels": 30.5, "BEB on G₀W₀'s levels": 35.8}], "agreement": {"BEB on G₀W₀'s levels against BEB on Hartree–Fock's levels": {"on_each_member's_sign": {"agree": 3, "disagree": 0}, "on_each_pair's_order": {"agree": 3, "disagree": 0}, "mean_difference": 3.39, "mean_absolute_difference_as_percent_of_the_mean_size": 17.0, "mean_absolute_difference_in_changes_between_members_as_percent_of_their_mean_size": 17.8}}}, {"quantity": "the mean static electronic polarisability, in Å³", "methods_and_checks": ["ωB97M-V without its VV10 term, in PySCF, with all electrons in x2c-TZVPPall and diffuse functions. The polarisability is the electronic part alone, from the dipole in small static fields. The check that follows covers only the members that are marked as within it. On 16 measured polarisabilities (of hydrides, halides, three metallocenes and OsO4), ωB97M-V is off by a mean of 0.31 Å³ (3.6%), which passes the limit of 6% that was set beforehand, as do its trends."], "members": [{"member": "MoMe", "ωB97M-V": 12.1}, {"member": "MoCpMe", "ωB97M-V": 16.2}, {"member": "MoCp2Me", "ωB97M-V": 22.5}]}]}